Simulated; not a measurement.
{"formula": "ZrAg", "space_group": "P4/nmm", "property": "relaxed structure and ground state", "method": {"name": "rev-vdW-DF2", "program": "VASP 6.6.1", "in_general": "The crystal is relaxed with density functional theory in VASP, a plane-wave PAW code, using rev-vdW-DF2, a nonlocal van der Waals functional, with spin. DFT starts from a learned potential's guess (PET-MAD or PET-OMat) where that lies near the starting structure, and from the starting structure too where the guess goes far. A few collinear magnetic orders are tried wherever a moment survives, and the relaxation keeps the starting symmetry unless such an order lowers it. All this is at 0 K, for perfectly ordered crystals, without zero-point energy, spin–orbit coupling or a Hubbard U. VASP gives the energies, forces and stresses, and our own optimiser moves the atoms and the cell, with the stress corrected for the finite cutoff."}, "values": {"volume_Å3_per_atom": 19.82, "density_g_per_cm3": 8.34, "formation_energy_eV_per_atom": -0.152, "band_gap_eV": 0.0, "magnetic_order": "none"}, "structure": {"origin_choice": 2, "cell": {"a": 3.473, "c": 6.574}, "sites": [["Zr", "2c", 0.25, 0.25, 0.1437], ["Ag", "2c", 0.25, 0.25, 0.6146]], "relaxed_in": "rev-vdW-DF2", "starting_structure": "a measured one from the Crystallography Open Database", "before_relaxation": {"space_group": "P4/nmm", "origin_choice": 2, "cell": {"a": 3.468, "c": 6.603}, "sites": [["Zr", "2c", 0.25, 0.25, 0.145], ["Ag", "2c", 0.25, 0.25, 0.605]]}}, "measured": ["Measured at an unlisted temperature: a = 3.468 Å and c = 6.603 Å (Acta Chemica Scandinavica, 1952; COD 1509569). The relaxed volume is 0.1% smaller. In the measured cell, the relaxed fractional coordinates put every atom within 0.07 Å of its measured place."], "notes_on_the_results": {"notes": ["Relaxed ZrAg: space group P4/nmm, 4 atoms in the primitive cell, 19.82 Å³ per atom, 8.34 g/cm³", "Neighbours: Zr has 6 Ag (4 at 2.93, 1 at 3.10 and 1 at 3.48 Å) and 8 Zr (4 at 3.10 and 4 at 3.47 Å). Ag has 4 Ag at 2.88 Å and 6 Zr (4 at 2.93, 1 at 3.10 and 1 at 3.48 Å) [4 more Ag at 3.47 Å].", "Formation energy: −0.152 eV per atom, from hcp Zr (space group P6_3/mmc) and fcc Ag (space group Fm-3m).", "Magnetism: no moments. No lower state came from starting with parallel spins.", "Band gap (rev-vdW-DF2): none, so it is a metal. The density of states at the Fermi level, averaged over about 0.1 eV, is 0.57 per eV per atom."]}, "run_times": {"this_calculation": ["VASP, rev-vdW-DF2 single point, 3 runs (4 atoms, light settings): from 15 s (294 k-points) to 42 s (294 k-points, spin-polarised) on 16 vCPUs (AMD EPYC), summing to 80 s.", "The learned potential PET-OMat, finite-difference Hessian to precondition DFT's relaxation, 2 runs (4 atoms): 8 to 10 s each on 4 vCPUs (Intel Xeon).", "VASP, rev-vdW-DF2 relaxation, 2 runs (4 atoms): 84 s (216 k-points, 4 steps) and 3.3 min (1,352 k-points, 3 steps) on 16 vCPUs.", "VASP, rev-vdW-DF2 single point with band energies (4 atoms, 512 k-points, bands at 148 k-points): 57 s on 16 vCPUs (AMD EPYC).", "Together these used 1.9 vCPU-hours."]}}